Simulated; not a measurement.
{"formula": "Y2CoC", "space_group": "Immm", "property": "surface energy and work function", "of": {"face": "(1 0 5)", "termination": "half a plane of Y, with half a plane of CoC at 0.35 Å, half a plane of Y at 0.70 Å and Y at 2.05 Å beneath it as cut"}, "method": {"name": "r²SCAN+rVV10 on a slab", "program": "dft", "known_error": "In our r²SCAN tests on four faces of Fe and Ni, work functions were 0.25 to 1.0 eV too low, and Fe's mean surface energy matched measurement; other magnets' are untested."}, "notes": ["The slab was started in the crystal's magnetic order, and no other was tried at the face.", "The surface stress is rough: in our test on one face of a metal, it went from 0.8 to 1.9 N/m with the mesh and the thickness.", "Layers, chains or molecules can stay where the learned potential left them, with forces under the limit, so the outer atoms' moves are unsure.", "The moments are sizes, for each element's outermost atoms, however deep those lie. Each is within a sphere whose radius is about 0.4 of its atom's shortest bond, so a change in that bond at the face changes the value by that alone.", "The cut isn't flat, but goes round some atoms.", "The slab is bare and stoichiometric. A learned potential (PET-OMat) chose its cut and starting positions, from which r²SCAN+rVV10 relaxed it, with its middle held. A reconstruction may have been missed, and no other thickness was tried.", "The remaining notes are on the crystal's structure and ground state.", "r²SCAN puts the magnetic metals Cr, Fe and Co too low in energy beside many of their compounds, so one that has been made can seem unstable, most of all where that element is among its competing phases.", "A non-collinear magnetic order, of which none was calculated, may be lower.", "r²SCAN+rVV10 can give a metal moments that are too large, or that the real one lacks, and can choose the wrong order."], "structure": {"cell": {"a": 3.523, "b": 3.643, "c": 12.623}, "sites": [["Y", "4i", 0, 0, 0.3661], ["Co", "2a", 0, 0, 0], ["C", "2d", 0.5, 0, 0.5]], "relaxed_in": "r²SCAN+rVV10", "starting_structure": "a calculated one from the Alexandria database", "slab": {"atoms": 40, "thickness_A": 10.3, "surface_cell": {"a": 3.64, "b": 21.67, "gamma": 90.0}}}, "values": {"surface_energy_J_per_m2": 1.34, "work_function_eV": 3.26, "tensile_surface_stress_averaged_over_directions_N_per_m": 0.9, "outer_atoms_move_out_from_slab_middle_A": {"Y": -0.08}, "moment_within_spheres_of_topmost_atoms_μB": {"Co": 0.49}, "their_moment_within_spheres_in_the_crystal_μB": {"Co": 1.1}}, "ground_state": {"method": "r²SCAN+rVV10", "program": "dft", "energy_above_hull_meV_per_atom": 48, "magnetic_order": "antiferromagnetic"}, "notes_on_the_results": {"notes": ["The cut breaks 10.1 Y–Co (3.05 Å), 7.6 Y–Y (3.38 to 3.52 Å) and 5.1 Y–C (2.44 Å) bonds per nm², for the two new faces together.", "Another cut of this face gives 1.33 J/m²."]}, "run_times": {"this_property": ["The learned potential PET-OMat, first guess at the structure, which DFT may not use (8 atoms): 8 s on 4 vCPUs (AMD EPYC).", "The learned potential PET-OMat, screening and relaxations of candidate slabs, 2 runs (at most 96 atoms): 1.8 min (1 face) and 3.9 min (12 faces) on 16 vCPUs (AMD EPYC).", "r²SCAN+rVV10 relaxation in a fixed cell, 3 runs (spin-polarised, cell with vacuum): from 28 s (8 atoms, 110 k-points, 4 steps) to 3.1 min (40 atoms, 20 k-points, 5 steps) on 16 vCPUs, summing to 4.7 min.", "r²SCAN+rVV10 single point, 5 runs (spin-polarised): from 32 s (8 atoms, 240 k-points, cell with vacuum) to 2.9 min (40 atoms, 45 k-points, cell with vacuum) on 16 vCPUs, summing to 8.0 min.", "Together these used 4.9 vCPU-hours.", "These runs were for 3 cuts of its faces together."]}}